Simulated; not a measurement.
{"formula": "SrMgGe2", "space_group": "Pnma", "property": "band gap", "method": {"name": "HSE06, without phonons or spin–orbit coupling", "program": "dft", "known_error": "In our tests HSE06 closed several narrow gaps, of up to 0.3 eV, and an optical one of 0.75 eV. A zero can also be false where the real crystal has a lower symmetry."}, "values": {"band_gap_eV": 0.0}, "structure": {"cell": {"a": 8.241, "b": 4.109, "c": 11.334}, "sites": [["Sr", "4c", 0.1254, 0.25, 0.1306], ["Mg", "4c", 0.0078, 0.25, 0.6198], ["Ge", "4c", 0.1745, 0.25, 0.8252], ["Ge", "4c", 0.2126, 0.25, 0.432]], "relaxed_in": "r²SCAN", "starting_structure": "a calculated one from the Alexandria database"}, "ground_state": {"method": "r²SCAN", "program": "dft", "energy_above_hull_meV_per_atom": 43, "band_gap_eV": 0.0, "magnetic_order": "none"}, "notes_on_the_results": {"notes": ["The valence and conduction bands overlap, by at least 0.64 eV."]}, "run_times": {"this_property": ["HSE06 single point with band energies (16 atoms, 48 k-points, bands at 8 k-points): 31 s on 32 vCPUs (AMD EPYC)."]}}